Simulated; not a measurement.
{"subject": "Diffusion of one Au adatom on Ti(0001)", "series": ["Adatoms on Ti(0001), in which the adatom changes", "Au adatoms on metals' close-packed faces, in which the substrate's metal changes"], "substrate": "The cell has Ti₆₄ and one adatom, in 11.60 × 11.60 Å at 60°, and is 22.2 Å high. It was cut from the hcp crystal (a = 2.901 Å in PBEsol, and r²SCAN+rVV10's c/a of 1.580), with close-packed rows along x, and its lowest 32 atoms are held. In PBEsol the slab's moments of over 0.3 μB are all parallel. The clean slab was relaxed in each semilocal method, also from one random shake, which found nothing lower by over 0.02 eV. No other reconstruction was tried, whatever the real face does.", "method": {"PBEsol": "Plane-wave PAW in the DFT code, with a cutoff of 420 eV (the middle of a smooth one), 3 × 3 k-points centred on Γ, Gaussian smearing of 0.15 eV extrapolated to zero, and a dipole correction. Spin is collinear, with a free moment. Each site and saddle is converged to 0.03 eV/Å on DFT's own forces, and each saddle's DFT curvature along its path is negative or nearly zero, unless a doubt says otherwise. Forces had an SCF tolerance of 1e-6 eV an atom, which is looser than the default. Each energy had the default, and the program's search for lower electronic states. In a magnetic slab that search keeps the order of the slab's moments.", "r²SCAN+rVV10": "Converged in the same way at its own lattice constant (+0.9%), with a cutoff of 450 eV. Its points began at PBEsol's, and it had no search of its own for other sites or paths.", "RPBE": "Converged in the same way at its own lattice constant (+2.3%), with a cutoff of 420 eV. Its points began at PBEsol's, and it had no search of its own for other sites or paths.", "search": "The learned potential PET-MAD-S v1.6.0, corrected to this case's 11 PBEsol points, proposed the structures. From 6 unlike places it found 2 sites and traced 2 paths between sites, and 4 exchanges with one surface atom, of which DFT followed the lowest if it came within about 0.6 eV of the hops. Every energy here is DFT's, but which sites a saddle joins, and the stability of each point in other directions, rest on that corrected potential. An exchange that DFT didn't follow can still end far below the adatom's lowest site.", "left_out": "The energies have no zero-point or thermal part, and no spin–orbit coupling. The cell is neutral, and the surface has no defects but those named."}, "known_errors": ["Against 87 measured barriers on flat faces, mostly of metals, r²SCAN+rVV10's median error is 26% (0.08 eV), more often too high than too low, which misses our mark of 20%. Between cases that share an adatom or a substrate and differ by over 0.1 eV, it has the right order in 169 of 186 pairs, with a mean error of 47% of the mean difference. The measurements have errors too, and those of different laboratories sometimes differ severalfold. On the 67 that all three have, the median errors are 25% in r²SCAN+rVV10, 26% in PBEsol and 19% in RPBE.", "Against 26 measured adsorption energies of metal atoms, nearly all on metals, r²SCAN+rVV10's median error is 26% (0.53 eV; always guessing the measured median gives 15%), and it binds too strongly in 21. That misses our mark of 10%.", "A harder search from other starts, begun on another potential, was made for 24 random cases of this sort. It changed none of 31 barriers by over 0.03 eV, and 2 more had a value in only one of the searches. Rearranged structures are only met by chance, and it met one over 0.1 eV below the usual search's lowest in 1 of those cases. In one its lowest site was 1.6 eV (20%) higher.", "In 15 random cases on flat metals, two more layers with a finer k-mesh and more vacuum changed barriers by a mean of 0.01 eV (2% of their mean size) and at most 0.03 eV, and adsorption energies by a mean of 0.04 eV (1% or less of their mean size) and at most 0.14 eV. In 1 case the larger cell gave no barrier. In one more the two cells' lowest sites were unlike structures, 2.8 eV apart.", "In 11 random cases on flat metals, a wider cell changed barriers by a mean of 0.01 eV (3% of their mean size) and at most 0.07 eV, and adsorption energies by a mean of 0.04 eV (1% of their mean size) and at most 0.11 eV. In one more the two cells' lowest sites were unlike structures, 1.1 eV apart."], "meanings": "An adsorption energy is from the clean slab and the free atom, and is negative where the atom binds. A barrier for hopping is the highest saddle on the lowest route that was found from the adatom's lowest site to a copy of it, less that site's energy. A structure counts as rearranged, and not as a site, if an atom of the slab has left its place, or if the adatom lies over 2 Å below where it would touch the slab from above (by covalent radii).", "doubts": ["Some of these results are doubtful; see the notes after them."], "energies_eV": {"barrier for hopping, in the easiest direction": {"PBEsol": 0.108, "r²SCAN+rVV10": 0.097, "RPBE": 0.097}, "adsorption energy": {"PBEsol": -4.695, "r²SCAN+rVV10": -4.433, "RPBE": -3.646}}, "agreement_between_methods": ["The barrier for hopping spans 0.011 eV among these 3 methods, or 11% of their mean size.", "The adsorption energy spans 1.049 eV among these 3 methods, or 25% of their mean size.", "They agree on the sign of each energy that more than one of them gives."], "rates_per_second": {"about": "At 25, 100, 250 and 400 °C, for crossing one copy of that saddle from the site that its barrier counts from, by transition-state theory with no tunnelling or recrossing. Every method takes PBEsol's prefactors, which treat the adatom alone, on a held slab, as a quantum harmonic oscillator. The prefactors haven't been checked against measurements, and an error of 0.1 eV in a barrier changes a rate 49-fold at 25 °C and 5.6-fold at 400 °C.", "hopping, in the easiest direction": {"prefactor": "1.6e12, 1.6e12, 1.6e12, 1.6e12 (from vibrations of 1.6, 1.6 and 3.3 THz at the site, and 1.7 and 3.3 THz across the saddle)", "note": "The barrier is under 3 kT from 250 °C in PBEsol, r²SCAN+rVV10 and RPBE. The motion is then no longer by separate hops, and the rate is only a scale.", "PBEsol": "2.3e10, 5.5e10, 1.4e11, 2.4e11", "r²SCAN+rVV10": "3.6e10, 7.7e10, 1.8e11, 2.9e11", "RPBE": "3.6e10, 7.7e10, 1.8e11, 2.9e11", "fastest_over_slowest": "1.5, 1.4, 1.3, 1.2"}}, "routes_in_PBEsol": {"barrier for hopping, in the easiest direction": "Routes of this height span the whole plane. On the corrected potential one of them has 2 moves, of 1.6 and 1.7 Å, and advances by (-1.5, -2.5) Å."}, "sites_and_saddles_in_PBEsol": {"lowest site": {"place": "an fcc hollow (above no atom of the second layer)", "nearest_neighbours_A": "3 Ti at 2.60", "height_over_the_clean_slab's_outermost_atom_A": 1.9, "most_displaced_atom_of_the_slab": "Ti, by 0.08 Å", "adatom's_Hirshfeld_moment_muB_along_the_top_layer's": 0.01, "change_in_the_work_function_eV": -0.05, "atoms_around_the_adatom_A": "Au 0.00 0.00 0.00; Ti 1.50 0.86 -1.94; Ti -1.51 0.86 -1.93; Ti -0.01 -1.74 -1.93; Ti -0.01 3.32 -1.84; Ti 2.88 -1.67 -1.84; Ti -2.90 -1.67 -1.84"}, "saddle of the hop": {"energy_over_the_lowest_site_eV": 0.108, "place": "0.2 Å from an hcp hollow (above an atom of the second layer)", "nearest_neighbours_A": "2 Ti at 2.59, 1 Ti at 2.67", "height_over_the_clean_slab's_outermost_atom_A": 1.94, "most_displaced_atom_of_the_slab": "Ti, by 0.10 Å", "adatom's_Hirshfeld_moment_muB_along_the_top_layer's": 0.02, "change_in_the_work_function_eV": -0.03, "adatom's_rough_share_of_the_motion_along_the_path": 0.65, "atoms_around_the_adatom_A": "Au 0.00 0.00 0.00; Ti 1.32 -0.99 -2.00; Ti -0.21 1.65 -1.99; Ti -1.63 -0.92 -1.90; Ti 2.71 1.57 -1.87; Ti -0.18 -3.46 -1.90; Ti -3.10 1.59 -1.90; Ti -0.19 -0.10 -4.10"}}, "clean_surface": {"work_function_eV": {"PBEsol": 4.47, "r²SCAN+rVV10": 4.04, "RPBE": 4.0}, "top_layer's_d_band_centre_from_the_Fermi_level_eV": {"PBEsol": {"Ti": 1.05}}, "largest_Hirshfeld_moment_of_an_atom_muB": {"PBEsol": 0.77, "r²SCAN+rVV10": 1.68, "RPBE": 1.19}}, "free_atom": {"moment_muB": {"PBEsol": 1.0, "r²SCAN+rVV10": 1.0, "RPBE": 1.0}}, "notes_on_the_results": {"doubts": ["For the lowest site, saddle of the hop and clean slab, the program warned in PBEsol that it couldn't confirm the electronic state as the lowest."]}, "run_times": ["r²SCAN+rVV10 relaxation of a bulk metal in the DFT code (2 atoms): 12 s on 8 vCPUs (AMD EPYC).", "r²SCAN+rVV10 relaxation of a clean slab (64 atoms): 1,138 s on 16 vCPUs (AMD EPYC).", "PBEsol relaxation of a bulk metal in the DFT code (2 atoms): 9 s on 8 vCPUs (AMD EPYC).", "PBEsol relaxation of a clean slab, 2 runs (64 atoms): 132 to 874 s each on 16 vCPUs (AMD EPYC).", "search for sites and paths on the learned potential PET-MAD-S v1.6.0 (65 atoms): 343 s on 8 vCPUs (AMD EPYC).", "PBEsol single points that steer the search in the DFT code, 3 runs (65 atoms): 141 to 418 s each on 16 vCPUs (AMD EPYC, Intel Xeon 6975P-C, Intel Xeon Platinum 8488C).", "search for sites and paths on the learned potential PET-MAD-S v1.6.0, corrected to the DFT points so far, 4 runs (65 atoms): 77 to 294 s each on 8 vCPUs (AMD EPYC, Intel Xeon).", "PBEsol points that settle a minimum, and its search for lower states, in the DFT code, 2 runs (65 atoms): 1,811 to 3,267 s each on 16 vCPUs (AMD EPYC, Intel Xeon).", "PBEsol points that settle a saddle, and its search for lower states, in the DFT code (65 atoms): 2,232 s on 16 vCPUs (Intel Xeon).", "PBEsol single point of a clean slab, with the search for lower states, in the DFT code (64 atoms): 888 s on 16 vCPUs (AMD EPYC).", "PBEsol states of a free atom in the DFT code (1 atoms): 10 s on 8 vCPUs (AMD EPYC).", "PBEsol single points for the adatom's vibrations in the DFT code, 2 runs (65 atoms): 521 to 556 s each on 16 vCPUs (AMD EPYC 9755, Intel Xeon).", "r²SCAN+rVV10 single point of a clean slab, with the search for lower states, in the DFT code (64 atoms): 332 s on 16 vCPUs (AMD EPYC).", "r²SCAN+rVV10 states of a free atom in the DFT code (1 atoms): 21 s on 8 vCPUs (AMD EPYC).", "r²SCAN+rVV10 points that settle a minimum, and its search for lower states, in the DFT code, 2 runs (65 atoms): 610 to 1,038 s each on 16 vCPUs (AMD EPYC, Intel Xeon 6975P-C).", "r²SCAN+rVV10 points that settle a saddle, and its search for lower states, in the DFT code (65 atoms): 1,096 s on 16 vCPUs (Intel Xeon 6975P-C).", "RPBE relaxation of a bulk metal in the DFT code (2 atoms): 9 s on 8 vCPUs (AMD EPYC).", "RPBE relaxation of a clean slab, 2 runs (64 atoms): 93 to 278 s each on 16 vCPUs (AMD EPYC).", "RPBE single point of a clean slab, with the search for lower states, in the DFT code (64 atoms): 273 s on 16 vCPUs (AMD EPYC).", "RPBE states of a free atom in the DFT code (1 atoms): 9 s on 8 vCPUs (AMD EPYC).", "RPBE points that settle a minimum, and its search for lower states, in the DFT code, 2 runs (65 atoms): 480 to 701 s each on 16 vCPUs (AMD EPYC, AMD EPYC 9755).", "RPBE points that settle a saddle, and its search for lower states, in the DFT code (65 atoms): 915 s on 16 vCPUs (Intel Xeon 6975P-C)."]}